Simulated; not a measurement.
{"formula": "SrScMgPt2", "space_group": "I-4m2", "property": "orbital make-up of the electronic states", "method": {"name": "r²SCAN, with Löwdin's projections of the states", "program": "our DFT code", "known_error": "In our tests on 61 crystals, our DFT code and VASP agreed within 0.05 eV on a centre and 1 point on a share nine times in ten, but another choice of orbitals often changes a share by 10 to 60% of itself, and typically moves a centre by 0.1 eV, or by 0.3 for an early metal's d and 0.7 for a metal's p."}, "notes": ["Our DFT code projects the states on free atoms' orbitals, made orthogonal by Löwdin's method, and our own script averages over energy, so counts and shares are approximate.", "A shell's centre is the mean energy of the middle 80% of its filled states, over all its element's atoms, and its marks are the means around their 10% and 90% points. Its count includes its share of the bonds, so a formally empty shell has one too.", "Energies are from the Fermi level, and states are counted down to −12 eV, or −17 for Sc 3d. A shell may have gaps between its marks, so its centre is a mean and needn't be a level. Weight in a distant band can pull a mark far out, and the centre too.", "Densities of states are of both spins, and are converged to about 5%, except beside narrow peaks and in dips. Those at the Fermi level are averaged over about 0.1 eV, so beside a steep edge they take in its tail.", "The rest of the states lies in shells that aren't named, such as most elements' outer s, or in no orbital, as between the atoms. Most metals' empty p shells aren't projected on, so their neighbours' counts and shares take in part of that weight.", "The empty d shell of Sr is projected on for the shares, and not for the counts.", "The d shells of Sr and Sc are wide enough to take in part of the neighbours' states, so their weight in the filled states and at the Fermi level can be too high.", "These states are calculated without spin–orbit coupling, which would split Pt 5d."], "values": {"filled_shells": {"Sc 3d": {"electrons_per_atom": 1.9, "centre_eV": -2.4, "lower_mark_eV": -4.3, "upper_mark_eV": -0.2}, "Pt 5d": {"electrons_per_atom": 9.3, "centre_eV": -3.42, "lower_mark_eV": -4.3, "upper_mark_eV": -2.5}}, "states_at_the_fermi_level_per_eV_per_atom": 0.4, "mean_states_per_eV_per_atom_in_ranges_from_the_fermi_level": {"−1.5 to 0 eV": 0.36, "−0.3 to 0 eV": 0.51, "0 to 0.3 eV": 0.41, "0 to 1.5 eV": 0.71}, "shares_at_the_fermi_level_percent": {"Sc 3d": 34, "Sr 4d": 16, "Pt 5d": 10, "the rest": 39}, "states_at_the_fermi_level_per_eV_per_atom_of_its_element": {"Sr 4d": 0.32, "Sc 3d": 0.69, "Pt 5d": 0.1}}, "structure": {"cell": {"a": 4.349, "c": 11.832}, "sites": [["Sr", "2a", 0, 0, 0], ["Sc", "2c", 0, 0.5, 0.25], ["Mg", "2d", 0, 0.5, 0.75], ["Pt", "4e", 0, 0, 0.3861]], "relaxed_in": "r²SCAN", "starting_structure": "a calculated one from the Open Quantum Materials Database"}, "ground_state": {"method": "r²SCAN", "program": "our DFT code", "energy_above_hull_meV_per_atom": 29, "magnetic_order": "none"}, "notes_on_the_results": {"notes": ["Within 1.5 eV of the Fermi level the density of states, per eV and atom and averaged over about 0.1 eV, is highest (1.14) at +0.95 eV. It stays above half of that from +0.28 to +1.28 eV. Within 1.5 eV of the Fermi level it is lowest (0.21) at the lower end of that range."]}, "run_times": {"this_property": ["Our DFT code, r²SCAN single point with density of states, 2 runs (5 atoms, 9×9×9 k-mesh, 16×16×16 k-mesh for the density of states): 64 to 94 s each on 4 vCPUs.", "Of these, the runs added for the analysis of the shells (methods run: r²SCAN) used 4.3 vCPU-minutes.", "Of these, the runs added for the analysis of the Fermi level (methods run: r²SCAN) used 6.3 vCPU-minutes.", "A calculation may also rest on runs that weren't added for it."]}}